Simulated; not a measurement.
{"property": "how strain changes a hop's barrier", "host": "θ-Al2O3", "formula": "Al2O3", "defect": "Hf on a site of Al paired with a vacancy of Al", "symbol": "Hf_Al–v_Al", "method": "Plane-wave PAW DFT, in a supercell of 190 sites with one k-point away from Γ, Gaussian smearing of 0.01 eV and no symmetry, at 0 K and without vibrations, dispersion or spin–orbit coupling. The starts are the lowest form and the highest saddle of the lowest path for long-range travel that a search with elastic bands had found in r²SCAN, without strain and with an older build. That path keeps the vacancy within 5.0 Å of the guest. r²SCAN relaxed the atoms to 0.005 eV/Å without strain, and to 0.01 at each strain of the series. The saddle, to twice those forces, came from a minimum-mode search that tested its curvature and order once but not its ends, and was mostly followed by relaxations across that mode and our own Newton steps along it. HSE06 and PBEsol each moved the atoms again, without strain. Each method has its own lattice and elastic constants, and its cutoff's middle is 570 eV in r²SCAN, 510 eV in HSE06 and 510 eV in PBEsol. Each relaxed cell was searched for lower electronic states. A strained one starts from the unstrained structure and magnetic order, so another form may come lower under strain. Dipoles come from the stress less the perfect supercell's, averaged over the defect's own symmetry. Charged formation energies have Kumagai and Oba's correction, with r²SCAN's static permittivity and its slope in the strain. Their dipoles take the band edge's own slope, in place of the program's estimated offset. A barrier is a plain difference of energies.", "known_error": "This kind missed its check against measurements. The main methods missed five measured migration volumes, all small, by 93% of their mean size on average. Only one was in a host with a gap, germanium, where r²SCAN has the right sign but over twice the size. No saddle's anisotropy was checked. A migration volume can depend on the supercell's size, mostly in oxides and Ge. In r²SCAN a larger supercell changed 13 of 77 migration volumes by over 10% and 0.5 Å³, with a median of 19% among those. Ten of them were among the 32 in oxides, and two among the five in Ge.", "definitions": "Strain and stress are positive in tension. The conventional cell's a lies along x and its b in the plane of x and y, and tensors are listed as xx, yy, zz, yz, xz and xy. The elastic dipole is minus the formation energy's slope in the strain, with the atoms' chemical potentials fixed. The relaxation volume is that energy's slope in the pressure, where 1 Å³ is 6.24 meV/GPa. It's the crystal's change of volume at a fixed number of sites. An atom's listed neighbours are only its nearest, and may leave out bonds that are over about a tenth longer. So these volumes and the series leave out the new site that a vacancy's atom may take elsewhere, which its formation volume and enthalpy would include. A charged defect's values depend on where its electrons go, and have the Fermi level tied to the valence band's top unless they name the conduction band. Where a strain splits either edge, dipoles and slopes take its mean. The barrier is the saddle's energy over the lowest form's, which needn't lie beside it, and leaves out the defect's formation. The migration dipole is the saddle's less the mean over the lowest form's orientations, and a positive migration volume means that pressure raises the barrier. Under biaxial strain the crystal is a film on the named plane with a free face, and under uniaxial stress a bar along the named direction with free sides, both by linear elasticity.", "notes": ["Another form lay within 0.15 eV of the lowest, and could fall below it under strain.", "This charge needn't be the stable one at a given Fermi level.", "Without strain, one such path runs only along one line, or any equivalent one, and the search found none as low that spreads further."], "host_crystal": {"space_group": "C2/m", "a_b_c_Å": {"r²SCAN": [11.809, 2.91, 5.621], "HSE06": [11.802, 2.908, 5.615], "PBEsol": [11.814, 2.919, 5.635]}, "β_in_r²SCAN_degrees": 104.1, "volume_per_atom_Å3": {"r²SCAN": 9.37, "HSE06": 9.35, "PBEsol": 9.42}, "bulk_modulus_GPa": {"r²SCAN": 203, "HSE06": 203, "PBEsol": 190}, "elastic_constants_in_r²SCAN_GPa": {"C11": 298, "C12": 123, "C13": 147, "C15": -30, "C22": 428, "C23": 71, "C25": 16, "C33": 444, "C35": 17, "C44": 83, "C46": 23, "C55": 113, "C66": 133}, "band_gap_eV": {"r²SCAN": 5.57, "HSE06": 6.6, "PBEsol": 4.55}, "gap_under_pressure_meV_per_GPa": {"r²SCAN": 44.9, "HSE06": 45.4, "PBEsol": 44.9}}, "lowest_form": {"charge": -2, "net_spin_μB": 0, "structure_in_r²SCAN": {"point_group_within_0.1_Å": "2/m", "in_words": "One Hf lies between the sites, with 6 O at 2.01 to 2.06 Å and 4 Al at 2.83 Å. A site of Al, which in the perfect crystal has 4 neighbours at a mean 1.76 Å, is empty, with 4 O at 1.88 to 1.97 Å from its middle. A site of Al, which in the perfect crystal has 4 neighbours at a mean 1.76 Å, is empty, with 4 O at 1.87 to 1.96 Å from its middle.", "nearest_atoms_Å": ["Hf 0.00 0.00 0.00", "O 0.26 1.50 -1.39", "O -0.26 -1.50 1.39", "O 0.26 -1.51 -1.38", "O -0.26 1.51 1.38", "O 2.72 0.01 -2.48", "O -2.72 -0.01 2.48", "O 1.85 0.00 0.78", "O -1.85 0.00 -0.78", "Al 1.53 1.50 1.85", "Al 1.53 -1.50 1.85", "Al -1.53 -1.50 -1.85", "Al -1.52 1.50 -1.85"]}, "Bader_charges_and_volumes_in_r²SCAN": "Hf +2.69 e and 9.4 Å³; the perfect host's Al +2.59 e and 3.3 Å³; the perfect host's O -1.73 e and 13.4 Å³", "elastic_dipole_eV": {"r²SCAN": [14.9, 4.8, 20.4, 0.0, 4.8, 0.0], "HSE06": [15.4, 5.2, 21.2, 0.0, 4.3, 0.0], "PBEsol": [13.9, 3.8, 18.3, 0.0, 4.2, 0.0]}, "relaxation_volume_Å3": {"r²SCAN": 10.6, "HSE06": 11.0, "PBEsol": 10.3}, "relaxation_volume_with_the_Fermi_level_at_the_conduction_band_Å3": {"r²SCAN": -3.8, "HSE06": -3.6, "PBEsol": -4.1}}, "saddle": {"charge": -2, "net_spin_μB": 0, "structure_in_r²SCAN": {"point_group_within_0.1_Å": "1", "in_words": "One Hf lies between the sites, with 6 O at 1.97 to 2.21 Å and 2 Al at 2.84 to 2.86 Å. One Al lies between the sites, with 3 O at 1.77 to 1.79 Å and 2 O at 2.10 to 2.11 Å. A site of Al, which in the perfect crystal has 4 neighbours at a mean 1.76 Å, is empty, with 4 O at 1.71 to 1.92 Å from its middle. A site of Al, which in the perfect crystal has 4 neighbours at a mean 1.76 Å, is empty, with 4 O at 1.82 to 1.93 Å from its middle. A site of Al, which in the perfect crystal has 4 neighbours at a mean 1.76 Å, is empty, with 4 O at 1.86 to 2.02 Å from its middle. The host's other largest moves are Al by 0.66 Å, O by 0.35 Å and O by 0.31 Å.", "nearest_atoms_Å": ["Al -0.03 1.81 0.03", "Hf -0.06 -1.21 0.03", "O -0.12 0.43 -1.10", "O 1.42 1.76 1.04", "O -0.11 3.22 -1.04", "O -0.61 -2.58 1.60", "O 2.25 -1.19 -2.07", "O -0.62 0.35 1.49", "O 2.30 1.78 -2.11", "O -3.12 -1.12 2.83", "O -2.09 -1.17 -0.43", "O 1.55 -1.16 1.16", "O -0.12 -2.79 -1.15", "O -0.79 3.00 1.58", "O -2.11 1.72 -0.28", "Al -2.15 1.20 1.42", "Al -1.96 -2.70 -1.47", "Al -1.90 0.28 -1.58"]}, "Bader_charges_and_volumes_in_r²SCAN": "Hf +2.66 e and 9.7 Å³; Al +2.58 e and 3.2 Å³", "elastic_dipole_eV": {"r²SCAN": [14.7, 1.3, 24.7, 1.3, 5.2, -2.4], "HSE06": [15.8, 1.7, 26.3, 1.2, 4.1, -2.5], "PBEsol": [13.2, 0.1, 22.1, 1.3, 4.9, -2.4]}, "relaxation_volume_Å3": {"r²SCAN": 10.5, "HSE06": 11.3, "PBEsol": 9.8}, "relaxation_volume_with_the_Fermi_level_at_the_conduction_band_Å3": {"r²SCAN": -3.9, "HSE06": -3.2, "PBEsol": -4.5}}, "hop": {"largest_moves_between_its_ends": "Al by (1.2, -0.2, -1.0) Å and Al by (0.7, 1.4, 0.1) Å", "barrier_eV": {"r²SCAN": 2.55, "HSE06": 2.47, "PBEsol": 2.24}, "migration_dipole_eV": {"r²SCAN": [-0.2, -3.5, 4.3, 1.3, 0.4, -2.4], "HSE06": [0.5, -3.5, 5.0, 1.2, -0.2, -2.5], "PBEsol": [-0.8, -3.7, 3.8, 1.3, 0.6, -2.4]}, "migration_volume_Å3": {"r²SCAN": 0.0, "HSE06": 0.3, "PBEsol": -0.4}, "slopes_of_the_barrier": {"meV_per_%_of_biaxial_strain": {"(0 0 1)": {"r²SCAN": 58, "HSE06": 56, "PBEsol": 64}}, "meV_per_%_of_strain_under_uniaxial_stress": {"[1 0 0]": {"r²SCAN": 5, "HSE06": 3, "PBEsol": 9}}}, "classical_rates_with_an_assumed_prefactor_of_1e13_per_s": {"at_400_°C": {"log10_of_hops_per_s": {"r²SCAN": -6.1, "HSE06": -5.5, "PBEsol": -3.8}, "factor_at_1_GPa_of_pressure": {"r²SCAN": 1.0, "HSE06": 0.96, "PBEsol": 1.0}, "range_of_the_methods_in_decades": 2.4}}}, "agreement_of_the_methods": "Each of the defect's volumes and slopes has 3 methods. Of the 6 that aren't close to zero, they agree on every sign, and their range is a median 13% of the largest size.", "series_in_r²SCAN": {"hydrostatic_pressure": {"volume_change_%": [-1.5, 0.0, 1.5], "pressure_GPa": [3.14, 0.0, -2.97], "lowest_form": {"mean_distance_from_Hf_to_its_6_nearest_O_Å": [2.04, 2.045, 2.051], "mean_distance_from_an_empty_site_of_Al_to_its_neighbours_Å": [1.897, 1.913, 1.93]}, "saddle": {"mean_distance_from_Hf_to_its_6_nearest_O_Å": [2.067, 2.066, 2.066], "mean_distance_from_an_empty_site_of_Al_to_its_neighbours_less_any_that_has_left_its_site_Å": [1.878, 1.893, 1.909]}, "barrier_eV": [2.542, 2.553, 2.543]}, "biaxial_strain_on_(0 0 1)": {"strain_%": [-2.0, -1.0, 0.0, 1.0, 2.0], "stress_GPa": [-8.51, -4.3, 0.0, 4.27, 8.45], "volume_change_per_unit_strain": 1.5, "lowest_form": {"mean_distance_from_Hf_to_its_6_nearest_O_Å": [2.034, 2.039, 2.045, 2.051, 2.058], "mean_distance_from_an_empty_site_of_Al_to_its_neighbours_Å": [1.886, 1.899, 1.913, 1.929, 1.944]}, "saddle": {"mean_distance_from_Hf_to_its_6_nearest_O_Å": [2.06, 2.063, 2.066, 2.069, 2.074], "mean_distance_from_an_empty_site_of_Al_to_its_neighbours_less_any_that_has_left_its_site_Å": [1.871, 1.881, 1.893, 1.906, 1.921]}, "barrier_eV": [2.392, 2.482, 2.553, 2.596, 2.61]}, "uniaxial_stress_along_[1 0 0]": {"strain_%": [-1.0, 0.0, 1.0], "stress_GPa": [-2.09, 0.0, 2.14], "volume_change_per_unit_strain": 0.45, "lowest_form": {"mean_distance_from_Hf_to_its_6_nearest_O_Å": [2.045, 2.045, 2.045], "mean_distance_from_an_empty_site_of_Al_to_its_neighbours_Å": [1.909, 1.913, 1.918]}, "saddle": {"mean_distance_from_Hf_to_its_6_nearest_O_Å": [2.066, 2.066, 2.065], "mean_distance_from_an_empty_site_of_Al_to_its_neighbours_less_any_that_has_left_its_site_Å": [1.889, 1.893, 1.897]}, "barrier_eV": [2.539, 2.553, 2.55]}}, "run_times": ["r²SCAN relaxation and search for lower states of the perfect supercell, in the DFT code (190 atoms): 121 s on 8 vCPUs (AMD EPYC).", "r²SCAN relaxation and search for lower states, in the DFT code (189 atoms): 330 s on 8 vCPUs (AMD EPYC 9755).", "r²SCAN relaxations and searches for lower states under strain of the perfect supercell, in the DFT code, 3 runs (190 atoms): 175 to 450 s each on 8 vCPUs (AMD EPYC).", "r²SCAN relaxations and searches for lower states under strain, in the DFT code (189 atoms): 3,122 s on 8 vCPUs (Intel Xeon).", "r²SCAN saddle search and search for lower states, in the DFT code (189 atoms): 732 s on 8 vCPUs (AMD EPYC).", "r²SCAN saddle searches and searches for lower states under strain, in the DFT code (189 atoms): 1,906 s on 8 vCPUs (AMD EPYC 9755).", "HSE06 relaxation and search for lower states of the perfect supercell, in the DFT code (190 atoms): 25 s on one H200.", "HSE06 relaxation and search for lower states, in the DFT code (189 atoms): 26 s on one H100.", "HSE06 saddle search and search for lower states, in the DFT code (189 atoms): 35 s on one H100.", "PBEsol relaxation and search for lower states of the perfect supercell, in the DFT code (190 atoms): 55 s on 8 vCPUs (AMD EPYC).", "PBEsol relaxation and search for lower states, in the DFT code (189 atoms): 105 s on 8 vCPUs (AMD EPYC 9755).", "PBEsol saddle search and search for lower states, in the DFT code (189 atoms): 135 s on 8 vCPUs (AMD EPYC 9755)."]}